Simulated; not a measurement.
{"formula": "MgZn7Se8", "space_group": "F-43m", "property": "a dopant's or impurity's charge states, levels and formation energy", "of": {"defect": "Ag on Zn's site", "site": ["Zn", "4b", 0.5, 0.5, 0.5]}, "series": ["Guests on Zn's site in MgZn7Se8 (F-43m)", "Ag on Zn's site in different crystals"], "results": {"r²SCAN": {"method": {"name": "r²SCAN supercell at one k-point, searched from several starting structures in PBEsol, corrected for its size, and set against HSE06's band edges, with the energies of the states that are stable or nearly so from a larger supercell of 128 atoms", "program": "VASP 6.6.1 for the supercells and the alignment of the band edges, and our DFT code for the host's permittivities, gap in HSE06 and competing phases, with our own scripts for the search, the relaxations and the size correction", "known_error": "As it's run here, against 33 measured levels of 4d and 5d metals on a site (21 in Si or Ge), this method was 0.18 eV off on average, or 14% of the gap (35% at worst), and mostly too high, where guessing mid-gap is 26% off. Any that it didn't find in the gap (5) count as at its edge. That passed our mark. As it's run here, 23 levels of single acceptors were 0.20 eV from measured ones on average, or 48% of their mean depth, and mostly too deep. It gave no value for 1 more, which may be the harder ones. The tests of the method as it's run here weren't blind: the calculation, and our rules for which values count, were refined after results on those cases had been seen, though nothing was fitted to them. With earlier builds and no larger supercell, a blind test missed our pass mark on 15 acceptors, whose depths were 0.20 eV from measured ones on average (75% of the mean depth), and mostly too large. Localised holes have come out as much as 0.8 eV too deep, which for Zn in Ga₂O₃ was 108% of the measured depth. Formation energies were checked only for 8 interstitial 3d metals in Si, and were 0.43 eV (16%) from measured ones on average, and mostly too low.", "formation_energies": "They are VASP's, all raised by 0.04 eV, which is our DFT code's difference from it on single points at a charge of −1, each with its own elements. That is because VASP's PAW files here are lighter."}, "values": {"host_band_gap_in_HSE06_eV": 2.5, "stable_charges": [0, -1], "further_charges_may_be_stable": true, "transition_levels": [{"charges": "0/-1", "rests_on": "the carrier's orbital in the distorted cell without it, which avoids self-interaction", "above_valence_band_eV": 0.81, "below_conduction_band_eV": 1.68, "kind": "hole localised at the defect"}], "formation_energy_with_fermi_level_at_valence_band_top_eV": {"0": 0.73, "-1": 1.55}, "formation_energy_with_fermi_level_in_mid_gap_eV": 0.3, "growth_for_these_energies": {"favours_the_defect": "most", "chemical_potentials_from_elements_at_0_K_eV": {"Ag": -0.18, "Zn": -1.66}, "in_equilibrium_with": ["the phases into which the crystal would decompose, in its place", "solid AgSe₂ (structure by analogy)", "solid Ag₂Se from the Materials Project", "solid ZnSe from the Materials Project"]}, "unpaired_electrons": {"0": 1, "-1": 0}}, "bader_charges": {"method": "Bader's partition of r²SCAN's density in our DFT code, on VASP's structures and spins, in units of e. They are usually much smaller than formal charges.", "by_the_cell's_charge": {"−1": {"guest": 0.3, "atom_that_it_replaces": 0.84, "nearest_neighbours": [{"element": "Se", "count": 4, "mean_charge": -0.82, "in_the_perfect_crystal": -0.84}]}}}, "second_code": {"method": "Our DFT code repeated the stable states in r²SCAN as single points on VASP's structures and spins, with its own PAW files and its own energies of the elements. It then searched each for a lower electronic state, with the spin free and the atoms held. The structures, the band edges, any change in a larger supercell and any hydrogen-like estimate are taken from the first calculation, so those aren't checked. For a localised carrier only the closed shell at its structure was repeated, since its energy is taken from that.", "levels_above_valence_band": {"(0/−1)": {"VASP_eV": 0.81, "dft_eV": 0.8, "difference_as_percent_of_the_gap": -0.7}}, "formation_energy_from_the_elements_in_mid_gap": {"VASP_eV": 1.75, "dft_eV": 1.78, "difference_as_percent": 2.1}, "search_by_charge": {"−1": "It found no state more than 0.05 eV lower."}}}, "HSE06": {"method": {"name": "HSE06 supercell at one k-point, with the atoms relaxed from where r²SCAN left them after a search in PBEsol, and corrected for its size, with r²SCAN's changes of energy in a larger supercell of 128 atoms", "program": "Our DFT code, after the semilocal runs in VASP 6.6.1, with our own scripts for the search, the relaxations and the size correction", "known_error": "As it's run here, against 33 measured levels of 4d and 5d metals on a site (21 in Si or Ge), this method was 0.12 eV off on average, or 10% of the gap (32% at worst), and mostly too high, where guessing mid-gap is 26% off. Any that it didn't find in the gap (6) count as at its edge. That passed our mark. As it's run here, 22 levels of single acceptors were 0.12 eV from measured ones on average, or 29% of their mean depth. It gave no value for 2 more, which may be the harder ones. The tests of the method as it's run here weren't blind: the calculation, and our rules for which values count, were refined after results on those cases had been seen, though nothing was fitted to them. It usually binds a localised hole less deeply than the study in r²SCAN does."}, "values": {"host_band_gap_eV": 2.5, "stable_charges": [0, -1], "further_charges_may_be_stable": true, "transition_levels": [{"charges": "0/-1", "above_valence_band_eV": 0.57, "below_conduction_band_eV": 1.92}], "capture_of_a_carrier": {"charge_before": 0, "captures": "electron", "zero_phonon_line_eV": 1.92, "relaxation_energy_eV": 0.16, "mean_phonon_energy_meV": 24, "huang_rhys_factor": 6.5, "classical_barrier_to_nonradiative_capture_eV": 4.98, "emission_peak_if_radiative_eV": 1.77, "emission_width_at_300_K_eV": 0.22}}}, "DD-RSH-CAM": {"method": {"name": "DD-RSH-CAM supercell at one k-point, with the atoms relaxed from where r²SCAN left them after a search in PBEsol, and from its own state with a further hole, and corrected for its size, with r²SCAN's changes of energy in a larger supercell of 128 atoms", "program": "Our DFT code, after the semilocal runs in VASP 6.6.1, with our own scripts for the search, the relaxations and the size correction", "known_error": "As it's run here, against 31 measured levels of 4d and 5d metals on a site (21 in Si or Ge), this method was 0.17 eV off on average, or 13% of the gap (32% at worst), and mostly too high, where guessing mid-gap is 25% off. Any that it didn't find in the gap (6) count as at its edge. That passed our mark. It gave no value for 2 more. As it's run here, 20 levels of single acceptors were 0.53 eV from measured ones on average, or 122% of their mean depth, and mostly too deep. We count that as a miss. It gave no value for 4 more, which may be the harder ones. The tests of the method as it's run here weren't blind: the calculation, and our rules for which values count, were refined after results on those cases had been seen, though nothing was fitted to them. Localised holes have come out over 1 eV too deep, which for Li in MgO is over 150% of the measured depth."}, "values": {"host_band_gap_eV": 3.2, "stable_charges": [0, -1], "further_charges_may_be_stable": true, "transition_levels": [{"charges": "0/-1", "above_valence_band_eV": 0.79, "below_conduction_band_eV": 2.41}], "capture_of_a_carrier": {"charge_before": 0, "captures": "electron", "zero_phonon_line_eV": 2.41, "relaxation_energy_eV": 0.19, "mean_phonon_energy_meV": 24, "huang_rhys_factor": 7.9, "classical_barrier_to_nonradiative_capture_eV": 6.54, "emission_peak_if_radiative_eV": 2.22, "emission_width_at_300_K_eV": 0.24}}}}, "agreement": "The functionals r²SCAN, HSE06 and DD-RSH-CAM agree that this defect can turn negative (an acceptor level), and that it is stable at a charge of 0 and −1. A level counts here however deep it is, and needn't dope the crystal. Further charges may be stable in each. The one level that can be compared is (0/−1): r²SCAN, HSE06 and DD-RSH-CAM put it 32%, 23% and 25% of the way up their gaps, and differ by 9% of the gap. These results aren't independent: the hybrids start from r²SCAN's structures and spins, from each other's, or from their own with a further hole, and try no other charge, and r²SCAN takes HSE06's band edges.", "formation_energy_from_the_elements_in_mid_gap": {"about": "The guest comes from its element at 0 K, and any atom that it replaces returns to its own, so no compound limits their chemical potentials. The Fermi level is in the middle of HSE06's gap, and each method has its own lowest charge there. The elements have r²SCAN's structures and magnetic orders in each method, but for weak moments and moves worth under 0.05 eV, and any change that r²SCAN found in a larger supercell is added in each, unless the notes on HSE06 say otherwise. Unless it's noted otherwise, the r²SCAN and rev-vdW-DF2 values are VASP's, shifted by our DFT code's difference from it on single points in r²SCAN. The HSE06 value comes from the same code and supercells as its levels, with no dispersion forces. The rev-vdW-DF2 value comes from single points in VASP on r²SCAN's structures and spins, at each charge within 0.5 eV of the lowest in r²SCAN. HSE06's and rev-vdW-DF2's formation energies haven't been checked against measurements.", "r²SCAN": {"program": "VASP, shifted towards our DFT code", "charge": -1, "energy_eV": 1.78}, "HSE06": {"program": "our DFT code", "charge": -1, "energy_eV": 1.81, "by_charge_with_fermi_level_at_valence_band_top_eV": {"0": 2.48, "−1": 3.05}}, "rev-vdW-DF2": {"program": "VASP, shifted towards our DFT code", "charge": -1, "energy_eV": 1.78}, "agreement": {"on_the_sign": "they agree", "spread_eV": 0.03, "spread_as_percent_of_the_mean_size": 2}}, "explaining_quantities": {"about": "These are for the first supercell, and the charges that came out stable, except those whose energy is only an estimate. Each functional relaxes from the last one's structure, and stops once it's predicted to gain under 8 meV more (16 in r²SCAN, after its first step), so distances may be a few hundredths of an Å off its own minimum, or still the last one's. One k-point can split bonds that should be equal, by as much as 6% for a soft centre in a narrow gap, and so a splitting of that size doesn't show a real distortion. A guest's move off its site may be false too. Orbitals are Kohn–Sham ones at the supercell's one k-point, which misses the band edges, and count from that functional's own valence-band top with no correction for the cell's charge, so they aren't transition levels. The nearest atoms needn't all be bonded.", "host_band_edges_on_r²SCAN's_structure_with_the_mean_potentials_aligned": {"r²SCAN": {"valence_band_top_eV": 0.0, "conduction_band_bottom_eV": 1.95}, "HSE06": {"valence_band_top_eV": -0.34, "conduction_band_bottom_eV": 2.16}}, "host_static_permittivity_in_r²SCAN_principal_values": [9.2, 9.2, 9.2], "r²SCAN": {"moments_and_shares": "within VASP's atomic spheres", "nearest_atoms_of_the_replaced_atom_Å": {"Se": [2.47, 2.47, 2.47, 2.47]}, "by_charge": {"0": {"nearest_atoms_Å": {"Se": [2.59, 2.59, 2.59, 2.61]}, "guest_off_its_site_Å": 0.02, "largest_move_of_a_host_atom_Å": 0.15, "percent_of_the_trapped_carrier_on_the_guest": 29}, "-1": {"nearest_atoms_Å": {"Se": [2.6, 2.62, 2.62, 2.62]}, "guest_off_its_site_Å": 0.04, "largest_move_of_a_host_atom_Å": 0.17, "the_cell's_moment_μB": 0, "highest_filled_orbital": {"eV": 0.3, "percent_on_the_guest": 25}, "lowest_empty_orbital": {"eV": 2.88, "percent_on_the_guest": 1}}}}, "HSE06": {"moments_and_shares": "Hirshfeld's and Voronoi's, in our DFT code", "nearest_atoms_of_the_replaced_atom_Å": {"Se": [2.47, 2.47, 2.47, 2.47]}, "by_charge": {"0": {"nearest_atoms_Å": {"Se": [2.57, 2.57, 2.58, 2.59]}, "guest_off_its_site_Å": 0.01, "largest_move_of_a_host_atom_Å": 0.12, "the_cell's_moment_μB": 1, "moment_on_the_guest_μB": 0.16, "highest_filled_orbital": {"eV": 0.1, "percent_on_the_guest": 10}, "lowest_empty_orbital": {"eV": 0.5, "percent_on_the_guest": 16}}, "-1": {"nearest_atoms_Å": {"Se": [2.58, 2.6, 2.6, 2.6]}, "guest_off_its_site_Å": 0.04, "largest_move_of_a_host_atom_Å": 0.14, "the_cell's_moment_μB": 0, "highest_filled_orbital": {"eV": 0.25, "percent_on_the_guest": 15}, "lowest_empty_orbital": {"eV": 3.45, "percent_on_the_guest": 1}}}}, "DD-RSH-CAM": {"moments_and_shares": "Hirshfeld's and Voronoi's, in our DFT code", "nearest_atoms_of_the_replaced_atom_Å": {"Se": [2.47, 2.47, 2.47, 2.47]}, "by_charge": {"0": {"nearest_atoms_Å": {"Se": [2.58, 2.58, 2.58, 2.6]}, "guest_off_its_site_Å": 0.02, "largest_move_of_a_host_atom_Å": 0.13, "the_cell's_moment_μB": 1, "moment_on_the_guest_μB": 0.15, "highest_filled_orbital": {"eV": 0.11, "percent_on_the_guest": 9}, "lowest_empty_orbital": {"eV": 0.95, "percent_on_the_guest": 16}}, "-1": {"nearest_atoms_Å": {"Se": [2.58, 2.6, 2.6, 2.6]}, "guest_off_its_site_Å": 0.04, "largest_move_of_a_host_atom_Å": 0.15, "the_cell's_moment_μB": 0, "highest_filled_orbital": {"eV": 0.25, "percent_on_the_guest": 12}, "lowest_empty_orbital": {"eV": 4.15, "percent_on_the_guest": 1}}}}}, "structure": {"host": {"relaxed_in": "r²SCAN", "relaxed_by": "our DFT code", "cell": {"a": 11.404}, "sites": [["Mg", "4a", 0, 0, 0], ["Zn", "4b", 0.5, 0.5, 0.5], ["Zn", "24g", 0.0001, 0.25, 0.25], ["Se", "16e", 0.128, 0.128, 0.128], ["Se", "16e", 0.6251, 0.6251, 0.6251]], "starting_structure": "an ordered model of a disordered alloy, made by putting other elements into a structure from the Materials Project or the Crystallography Open Database and relaxing it with the learned potential PET-OMat"}, "defect_in_r²SCAN": {"supercell_vectors_Å": [[0.0, 11.404, 0.0], [-11.404, 0.0, 0.0], [0.0, 0.0, 11.404]], "the_16_nearest_atoms_from_the_guest_by_charge_Å": {"0": [["Se", 1.51, 1.5, 1.48], ["Se", 1.55, -1.48, -1.45], ["Se", -1.48, 1.56, -1.45], ["Se", -1.49, -1.49, 1.52], ["Zn", -2.85, 0.03, -2.81], ["Zn", 0.03, -2.85, -2.81], ["Zn", -0.03, 2.87, 2.87], ["Zn", -2.87, -2.87, 0.06], ["Zn", 2.87, -0.04, 2.87], ["Zn", -0.01, 2.89, -2.85], ["Zn", 2.89, -0.01, -2.85], ["Zn", -0.03, -2.87, 2.88], ["Zn", -2.87, -0.03, 2.88], ["Zn", 2.89, 2.88, -0.02], ["Zn", 2.9, -2.89, 0.02], ["Zn", -2.89, 2.9, 0.02]], "-1": [["Se", -1.5, -1.5, 1.5], ["Se", -1.49, 1.53, -1.53], ["Se", 1.53, 1.53, 1.49], ["Se", 1.53, -1.49, -1.52], ["Zn", -2.85, -0.01, 2.84], ["Zn", -0.01, -2.84, 2.85], ["Zn", -2.84, -2.85, 0.02], ["Zn", -2.84, 0.06, -2.88], ["Zn", 0.06, -2.84, -2.88], ["Zn", 0.06, 2.88, 2.84], ["Zn", -2.84, 2.89, -0.05], ["Zn", 2.89, -2.84, -0.05], ["Zn", 2.89, 0.06, 2.84], ["Zn", -0.01, 2.88, -2.87], ["Zn", 2.88, 2.88, 0.02], ["Zn", 2.88, -0.01, -2.88]]}}}, "notes": {"on all the methods": ["Charges from +1 to −3 were calculated, in a supercell of 64 atoms whose images lie 11.4 Å apart. There, at one mean-value k-point, away from Γ, VASP relaxed 55 defect structures with PBEsol, and then, with r²SCAN, the best at each charge that the defect held. A relaxation stops, often at its first step in the second functional, once it is predicted to gain under 4 meV more in the first or 8 meV in the second (16 after its first step), and that gain is counted. One that runs out of steps may have up to 50 meV left. The size correction (after Kumagai and Oba) uses a static permittivity of 9.2. Of the structures in PBEsol, 12 began from random distortions on the reported site, at charges of +1, 0 and −1. Where PBEsol left other forms near the best there, the lowest few were relaxed in r²SCAN too. That stage found no clearly lower state that is counted. Each of two sites of Zn had its own search through the charges. The numbers here are for the site Zn1, on which the defect costs least in r²SCAN, to within 0.05 eV, at a charge of 0.", "The levels on the other site are only for information, and are from r²SCAN's energies in the first supercell, counted from HSE06's valence-band top. On Zn2 it costs 0.06 eV more in mid-gap, and has (0/−1) at 0.79 eV.", "Only the nearest neighbours are listed, so longer bonds may be left out.", "An element's sites are numbered in the order in which the structure lists them.", "Every value leaves out spin–orbit coupling, which in r²SCAN narrows the host's gap by 0.12 eV (6%).", "The host was relaxed with its symmetry kept. On a coarser k-mesh that both codes took, VASP's gap with the supercell's PAW files differs from our DFT code's in HSE06 by −0.019 eV (−0.7%), and in DD-RSH-CAM by −0.023 eV (−0.7%).", "DD-RSH-CAM's share of exact exchange comes from the electronic permittivity in r²SCAN, and wasn't made self-consistent. Fitted to the screening in the random-phase approximation on r²SCAN's bands, its inverse range is 1.22 Å⁻¹.", "The search can still miss a lower structure. In 91 settled defects of a random sample, twelve further random starting structures at each charge that they held lowered the least energy at some Fermi level by over 0.1 eV in 11, in r²SCAN's first supercell. The median of those falls was 0.4 eV (17% of the gap), and the largest 1.9 eV. Counting unstable charges too, 27 of 424 states fell by over 0.1 eV. This record's values include no such further random structures.", "To scale any error here, 0.1 eV is 4% of this crystal's gap in HSE06. The tests and other runs of ours that the methods' notes cite mostly used earlier builds of the programs."], "on r²SCAN": ["Aligned by the mean electrostatic potential, HSE06's valence-band top lies 0.34 eV below r²SCAN's, and its conduction-band bottom 0.20 eV above r²SCAN's, whose gap is 1.95 eV with the supercell's settings. Unless it is said below, a deep level stays put while those edges move, so its depth changes by that edge's shift.", "With r²SCAN, VASP also relaxed the states that are stable or nearly so in a larger supercell, of 128 atoms whose images lie 16.1 Å apart, and corrected them likewise. That changed their energies by −0.03 eV at 0 with the hole trapped and +0.04 eV at −1. The results include those changes, while the structures and the relaxation that follows a capture are the first cell's. Any other charge takes the change of the nearest one that was repeated without a trapped carrier. Counting from the valence-band top, the first cell alone gave (0/−1) at 0.75 eV.", "At the level (0/−1) the hole is localised on and around one Ag (one with 4 Se neighbours). Its energy is taken from the orbital that it empties, in the distorted cell with that orbital filled, since r²SCAN would spread it out, and moves with the valence-band top from r²SCAN to HSE06. It isn't known whether the defect can turn positive, since no starting structure put a second hole into the first one's distortion.", "At a charge of −1, it has 4 Se at 2.60 to 2.62 Å, where Zn had 4 Se at 2.47 Å. At a charge of 0 the defect has the localised hole. 29% of its orbital is on one Ag, with 38% in all on three Se nearby. The Ag's 4 bonds to Se, of 2.60 to 2.62 Å, change by between −0.03 and +0.01 Å.", "These energies put the crystal 8 meV per atom above its competing phases of other formulas, which is within the functional's error, so it is taken as level with them, which narrows the chemical potentials' range or fixes them.", "The following capture's numbers are only for information, and aren't settled, since the carrier is loosely trapped, and in an earlier test in GaN such a one's emission came out 0.8 eV too low, or 23% of its gap. At a charge of 0 the defect can capture an electron from the conduction-band bottom, which frees 1.68 eV. The atoms then move, by 2.2 amu^½ Å in mass-weighted distance, and give 0.16 eV to phonons, so the emission peaks at 1.53 eV. Of that relaxation, 0.07 eV is the correction for the cell's size, mostly for the ions' polarisation beyond it. The motion and its forces are only those within the cell. By the forces that set off that motion, the phonons' mean energy is 25 meV, and so the Huang–Rhys factor is 6.3. That makes the band 0.15 eV wide at half its height in the cold, and 0.22 eV at 300 K. The two states' parabolas cross 3.7 eV up, which is the classical barrier to capture without light. Any error in HSE06's gap passes into these energies.", "Where Ag has a partly filled d or f shell, its levels are less sure, since r²SCAN misplaces such a shell.", "These further numbers aren't settled. A state at a charge of +1 isn't counted, since this method can't put a further, loosely held hole on the same footing as the trapped first one. If it is counted, then by r²SCAN's own states, at +1, 0 and −1, without the trapped one, (+1/0) lies 0.02 eV above the valence-band top. A carrier in a wide orbital is counted from its band edge there, and moves with it from r²SCAN to HSE06. The energy of so spread a hole depends on the cell. At its one k-point, the perfect crystal's highest filled level lies 0.12 eV below the valence-band top.", "With the Fermi level less than 0.95 eV below the conduction-band bottom its energy is below zero, so it would form until it had pushed the Fermi level back.", "In GaN, two holes that spread as far over their neighbours as this one still came out about 0.2 eV too deep, or 6% of its gap, in the larger supercell. HSE06 often makes so wide a gap too narrow, by a few tenths of an eV or, in the widest, by over 2 eV, so levels may lie further from one edge or both than is given, and one just inside the true gap may be missed. The edges' error also passes into the formation energies of charged states, and of those with a shallow or localised carrier.", "The chemical potentials rest on energies at 0 K in r²SCAN, by our DFT code, of the elements, the host and any competing phases, each relaxed within its symmetry and searched for lower magnetic states in small cells. Those phases were picked from lists of known and predicted crystals by earlier calculations and learned potentials' estimates, so one may have been missed. Unmeasured cells that seem to be only the host with a little of the guest weren't counted.", "The potentials depend on a compound of which our lists have no measured structure. If it isn't really so stable, the defect would usually cost less."], "on HSE06": ["Our DFT code then relaxed the perfect cell and four of the defect's structures in HSE06, on the same lattice. The perfect cell's atoms hardly moved. The valence-band top and the gap of 2.50 eV are HSE06's by our DFT code for the crystal's own cell, whose atoms were relaxed likewise, but on a k-mesh and with its symmetry kept. That hardly changed the gap.", "At each structure's end our DFT code searched for a lower electronic state, with the net spin free. The atoms were held in that search, so it can miss a state that is lower only once they have moved. For the states that count it found none more than 0.03 eV lower.", "With r²SCAN, VASP also relaxed the states that are stable or nearly so in a larger supercell, of 128 atoms whose images lie 16.1 Å apart, and corrected them likewise. That changed their energies by −0.03 eV at 0 and +0.04 eV at −1. HSE06 wasn't run in that cell, and its energies at those charges are given the same changes. Any other charge takes the change of the nearest one that was repeated without a trapped carrier. Where its own hole is spread and not trapped, that state takes the change of the one without it.", "As the Fermi level rises through the gap, the defect's charge goes from 0 to −1. (0/−1) lies 0.57 eV above the valence-band top and 1.92 eV below the conduction-band bottom. No positive state was found to be stable in the gap (but no starting structure put a second hole into the first one's distortion).", "Counting from the valence-band top, the study from r²SCAN's energies, in the same gap, has (0/−1) at 0.81 eV. That study's energy at a charge of 0 isn't plain r²SCAN's, whose self-interaction tends to spread a carrier. The trapped hole's energy is taken from its orbital, as calculated in the same structure without that carrier.", "At a charge of −1, it has 4 Se at 2.59 Å, where Zn had 4 Se at 2.47 Å. At a charge of 0, with one unpaired electron and 43% of the atoms' spin on one Se and one Ag, it has 4 Se at 2.58 Å, where Zn had 4 Se at 2.47 Å.", "The defect's own relaxation in HSE06 gained 0.02 eV at 0 and 0.01 eV at −1. With self-interaction taken out, the study in r²SCAN traps a hole 0.81 eV from the valence-band top, at a charge of 0. Methods can differ by half an eV or more on such a carrier, even on one structure.", "At a charge of 0 the defect can capture an electron from the conduction-band bottom, which frees 1.92 eV. The atoms then move, by 1.5 amu^½ Å in mass-weighted distance, and give 0.16 eV to phonons, so the emission peaks at 1.77 eV. Of that relaxation, 0.07 eV is the correction for the cell's size, mostly for the ions' polarisation beyond it. The motion and its forces are only those within the cell. By the forces that set off that motion, the phonons' mean energy is 24 meV, and so the Huang–Rhys factor is 6.5. That makes the band 0.14 eV wide at half its height in the cold, and 0.22 eV at 300 K. The two states' parabolas cross 5.0 eV up, which is the classical barrier to capture without light. Any error in HSE06's gap passes into these energies. Stiff modes rule the phonons' mean energy, so the Huang–Rhys factor is a lower bound. This isn't the light of a transition within Ag's own d or f shells, which wasn't calculated. This hybrid's light, as it's calculated here, wasn't checked against measurement.", "Where Ag has a partly filled d or f shell, its levels are less sure, since its starting structures and spins come from semilocal functionals, and a hybrid too can misplace such a shell.", "These further numbers aren't settled. A state at a charge of +1 isn't counted, since a carrier is held only weakly or loosely, and a distortion that wasn't calculated might trap it. If it is counted, then by HSE06's own states, at +1, 0 and −1, (+1/0) lies 0.04 eV above the valence-band top. The energy of so spread a hole depends on the cell. At its one k-point, the perfect crystal's highest filled level lies 0.13 eV below the valence-band top, and the hole gains up to 0.09 eV by exchange with itself.", "HSE06 often makes so wide a gap too narrow, by a few tenths of an eV or, in the widest, by over 2 eV, so levels may lie further from one edge or both than is given, and one just inside the true gap may be missed."], "on DD-RSH-CAM": ["Our DFT code then relaxed the perfect cell and five of the defect's structures in DD-RSH-CAM, on the same lattice. The perfect cell's atoms moved by up to 0.01 Å, which gained 0.02 eV, and the defect's structures were given the same moves beforehand. The valence-band top and the gap of 3.20 eV are DD-RSH-CAM's by our DFT code for the crystal's own cell, whose atoms were relaxed likewise, but on a k-mesh and with its symmetry kept. That hardly changed the gap. DD-RSH-CAM's share of exact exchange falls from 100% at short range to 16% at long range, which is the inverse of the crystal's electronic permittivity, and is half way between at 0.4 Å.", "At each structure's end our DFT code searched for a lower electronic state, with the net spin free. The atoms were held in that search, so it can miss a state that is lower only once they have moved. For the states that count it found none more than 0.03 eV lower.", "At a charge of +1 the defect was also relaxed from this hybrid's state at a charge of 0, with a further hole put on another Se nearby, which gave no clearly lower state with that hole trapped.", "With r²SCAN, VASP also relaxed the states that are stable or nearly so in a larger supercell, of 128 atoms whose images lie 16.1 Å apart, and corrected them likewise. That changed their energies by −0.03 eV at 0 and +0.04 eV at −1. DD-RSH-CAM wasn't run in that cell, and its energies at those charges are given the same changes. Any other charge takes the change of the nearest one that was repeated without a trapped carrier. Where its own hole is spread and not trapped, that state takes the change of the one without it.", "As the Fermi level rises through the gap, the defect's charge goes from 0 to −1. (0/−1) lies 0.79 eV above the valence-band top and 2.41 eV below the conduction-band bottom. No positive state was found to be stable in the gap.", "Counting from the valence-band top, the study from r²SCAN's energies, in HSE06's gap of 2.5 eV, has (0/−1) at 0.81 eV. That puts (0/−1) 1.68 eV below HSE06's conduction-band bottom. That study's energy at a charge of 0 isn't plain r²SCAN's, whose self-interaction tends to spread a carrier. The trapped hole's energy is taken from its orbital, as calculated in the same structure without that carrier.", "At a charge of −1, it has 4 Se at 2.59 Å, where Zn had 4 Se at 2.47 Å. At a charge of 0, with one unpaired electron and 48% of the atoms' spin on one Se and one Ag, it has 4 Se at 2.58 to 2.60 Å, where Zn had 4 Se at 2.47 Å.", "The defect's own relaxation in DD-RSH-CAM gained 0.01 eV at 0 and 0.01 eV at −1. With self-interaction taken out, the study in r²SCAN traps a hole 0.81 eV from the valence-band top, at a charge of 0. Methods can differ by half an eV or more on such a carrier, even on one structure.", "At a charge of 0 the defect can capture an electron from the conduction-band bottom, which frees 2.41 eV. The atoms then move, by 2.0 amu^½ Å in mass-weighted distance, and give 0.19 eV to phonons, so the emission peaks at 2.22 eV. Of that relaxation, 0.07 eV is the correction for the cell's size, mostly for the ions' polarisation beyond it. The motion and its forces are only those within the cell. By the forces that set off that motion, the phonons' mean energy is 24 meV, and so the Huang–Rhys factor is 7.9. That makes the band 0.16 eV wide at half its height in the cold, and 0.24 eV at 300 K. The two states' parabolas cross 6.5 eV up, which is the classical barrier to capture without light. Any error in DD-RSH-CAM's gap passes into these energies. Stiff modes rule the phonons' mean energy, so the Huang–Rhys factor is a lower bound. This isn't the light of a transition within Ag's own d or f shells, which wasn't calculated. This hybrid's light, as it's calculated here, wasn't checked against measurement.", "Where Ag has a partly filled d or f shell, its levels are less sure, since its starting structures and spins come from semilocal functionals, and a hybrid too can misplace such a shell.", "These further numbers aren't settled. A state at a charge of +1 isn't counted, since a carrier is held only weakly or loosely, and a distortion that wasn't calculated might trap it. If it is counted, then by DD-RSH-CAM's own states, at +1, 0 and −1, (+1/0) lies 0.25 eV above the valence-band top. The energy of so spread a hole depends on the cell. At its one k-point, the perfect crystal's highest filled level lies 0.13 eV below the valence-band top, and the hole gains up to 0.26 eV by exchange with itself.", "The search can miss holes that are trapped on separate anions, and the hybrid was given a further start for them only where its notes say so, on one choice of atoms. So a state with several holes may lie lower than any here, by some tenths of an eV or more, which would move or add levels on the valence band's side."]}, "run_times": ["HSE06 single point, with a search for lower states, in our DFT code, 2 runs (64 atoms): 129 to 278 s each on 8 vCPUs (AMD EPYC).", "HSE06 relaxation, with a search for lower states, in our DFT code, 5 runs (64 atoms): 144 to 2,117 s each on 8 vCPUs (AMD EPYC, Intel Xeon).", "HSE06 band edges of the host in our DFT code, 2 runs (16 atoms): 53 to 92 s each on 16 vCPUs (Intel Xeon).", "HSE06 relaxation of the host's own cell in our DFT code (16 atoms): 105 s on 8 vCPUs (Intel Xeon).", "DD-RSH-CAM single point, with a search for lower states, in our DFT code, 2 runs (64 atoms): 209 to 599 s each on 8 vCPUs (Intel Xeon).", "DD-RSH-CAM relaxation, with a search for lower states, in our DFT code, 6 runs (64 atoms): 747 to 8,698 s each on 8 vCPUs (AMD EPYC, Intel Xeon).", "DD-RSH-CAM band edges of the host in our DFT code, 2 runs (16 atoms): 64 to 142 s each on 16 vCPUs (AMD EPYC, Intel Xeon).", "DD-RSH-CAM relaxation of the host's own cell in our DFT code (16 atoms): 224 s on 8 vCPUs (Intel Xeon).", "HSE06 single point of a reference in our DFT code, 2 runs (1 to 2 atoms): 9 to 24 s each on 8 vCPUs (AMD EPYC).", "r²SCAN single point, with a search for lower states, in our DFT code, 3 runs (64 atoms): 57 to 93 s each on 8 vCPUs (AMD EPYC, Intel Xeon).", "r²SCAN single point of a reference in our DFT code, 2 runs (1 to 2 atoms): 4 s each on 8 vCPUs (AMD EPYC)."]}